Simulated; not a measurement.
{"formula": "Li2RhF6", "space_group": "P4_2/mnm", "property": "phonon spectrum", "method": {"name": "harmonic phonons by finite displacements in r²SCAN", "program": "Our DFT code for the forces and phonopy 4.13 for the interpolation, with our own scripts for the force constants and sums", "known_error": "In our tests of r²SCAN, 11 of 136 crystals with a measured structure had an imaginary mode, and in 7 crystals whose lowest mode was at 20i to 73i cm⁻¹, VASP's lay within 9 cm⁻¹ of it."}, "notes": ["The force constants are from frozen waves at 8 distinct wavevectors, on a superlattice that is at least 13 Å across.", "The zone's boundary is listed only where a wave doubles the cell.", "The dispersion's lines are in the reciprocal axes of the conventional cell, and run from Γ up to the wave that doubles the primitive cell. A point with * is interpolated, which is least sure for the lowest branches, and can make a real mode imaginary. Without the LO–TO splitting, its longitudinal modes may be too low at ζ = 0, and any interpolated point is less sure.", "A negative frequency is an imaginary one.", "The remaining notes are on the crystal's structure and ground state.", "r²SCAN can choose the wrong magnetic order, or give one to a crystal that really has none."], "caution": "Some of these results are doubtful; see the notes after them.", "structure": {"cell": {"a": 4.609, "c": 9.041}, "sites": [["Li", "4e", 0, 0, 0.3335], ["Rh", "2a", 0, 0, 0], ["F", "4f", 0.2917, 0.2917, 0], ["F", "8j", 0.3042, 0.3042, 0.3401]], "relaxed_in": "r²SCAN", "starting_structure": "a measured one from the Crystallography Open Database"}, "values": {"has_imaginary_modes": true, "most_imaginary_frequency_cm-1": -483, "most_imaginary_at": "Γ", "highest_frequency_cm-1": 650, "optical_frequencies_at_gamma_cm-1": [-483, -483, 58, 85, 85, 105, 124, 148, 148, 173, 173, 217, 232, 232, 247, 248, 249, 249, 251, 251, 262, 269, 269, 277, 281, 290, 297, 297, 303, 303, 313, 344, 353, 353, 354, 362, 362, 368, 370, 394, 429, 534, 545, 563, 563, 565, 577, 583, 583, 595, 650], "frequencies_at_zone_boundary_cm-1": {"Z": [-481, -481, 52, 52, 57, 57, 83, 83, 87, 87, 164, 164, 170, 170, 229, 229, 232, 232, 237, 237, 256, 256, 258, 258, 258, 258, 280, 280, 293, 293, 302, 302, 309, 309, 351, 351, 352, 352, 368, 368, 374, 374, 409, 409, 536, 536, 572, 572, 575, 575, 575, 575, 628, 628], "X": [-262, -262, 87, 87, 103, 103, 119, 119, 121, 121, 130, 130, 183, 183, 210, 210, 220, 220, 226, 226, 260, 260, 270, 270, 277, 277, 281, 281, 286, 286, 308, 308, 313, 313, 339, 339, 363, 363, 367, 367, 400, 400, 407, 407, 531, 531, 548, 548, 575, 575, 600, 600, 644, 644], "M": [-258, -258, 89, 89, 110, 110, 116, 116, 117, 117, 152, 152, 180, 180, 183, 183, 201, 201, 221, 221, 240, 240, 271, 271, 276, 276, 286, 286, 299, 299, 301, 301, 318, 318, 357, 357, 366, 366, 376, 376, 405, 405, 436, 436, 548, 548, 571, 571, 574, 574, 589, 589, 602, 602], "A": [-256, -256, 100, 100, 103, 103, 116, 116, 122, 122, 152, 152, 180, 180, 191, 191, 201, 201, 221, 221, 257, 257, 262, 262, 265, 265, 274, 274, 292, 292, 310, 310, 316, 316, 355, 355, 364, 364, 384, 384, 400, 400, 439, 439, 548, 548, 570, 570, 586, 586, 590, 590, 590, 590], "R": [-256, -256, 89, 89, 95, 95, 111, 111, 130, 130, 132, 132, 189, 189, 215, 215, 216, 216, 222, 222, 254, 254, 258, 258, 269, 269, 286, 286, 292, 292, 295, 295, 319, 319, 342, 342, 357, 357, 385, 385, 387, 387, 430, 430, 532, 532, 550, 550, 564, 564, 599, 599, 647, 647]}, "dispersion_cm-1": {"(ζ, 0, 0)": {"ζ = 0": [-483, -483, 0, 0, 0, 58, 85, 85, 105, 124, 148, 148, 173, 173, 217, 232, 232, 247, 248, 249, 249, 251, 251, 262, 269, 269, 277, 281, 290, 297, 297, 303, 303, 313, 344, 353, 353, 354, 362, 362, 368, 370, 394, 429, 534, 545, 563, 563, 565, 577, 583, 583, 595, 650], "ζ = 1/4*": [-376, -369, 51, 56, 74, 89, 98, 102, 113, 116, 144, 152, 166, 179, 218, 220, 227, 231, 234, 243, 248, 262, 262, 267, 269, 274, 283, 283, 289, 297, 306, 307, 308, 309, 328, 342, 361, 361, 363, 365, 368, 396, 398, 419, 533, 537, 549, 554, 571, 574, 579, 623, 623, 635], "ζ = 1/2": [-262, -262, 87, 87, 103, 103, 119, 119, 121, 121, 130, 130, 183, 183, 210, 210, 220, 220, 226, 226, 260, 260, 270, 270, 277, 277, 281, 281, 286, 286, 308, 308, 313, 313, 339, 339, 363, 363, 367, 367, 400, 400, 407, 407, 531, 531, 548, 548, 575, 575, 600, 600, 644, 644]}, "(ζ, ζ, 0)": {"ζ = 0": [-483, -483, 0, 0, 0, 58, 85, 85, 105, 124, 148, 148, 173, 173, 217, 232, 232, 247, 248, 249, 249, 251, 251, 262, 269, 269, 277, 281, 290, 297, 297, 303, 303, 313, 344, 353, 353, 354, 362, 362, 368, 370, 394, 429, 534, 545, 563, 563, 565, 577, 583, 583, 595, 650], "ζ = 1/4": [-346, -260, 56, 75, 98, 106, 108, 109, 113, 122, 142, 143, 164, 185, 207, 216, 220, 221, 227, 229, 248, 252, 258, 269, 274, 276, 284, 289, 290, 295, 300, 310, 311, 315, 335, 359, 359, 366, 368, 381, 391, 399, 400, 415, 532, 542, 550, 558, 568, 576, 592, 606, 622, 637], "ζ = 1/2": [-258, -258, 89, 89, 110, 110, 116, 116, 117, 117, 152, 152, 180, 180, 183, 183, 201, 201, 221, 221, 240, 240, 271, 271, 276, 276, 286, 286, 299, 299, 301, 301, 318, 318, 357, 357, 366, 366, 376, 376, 405, 405, 436, 436, 548, 548, 571, 571, 574, 574, 589, 589, 602, 602]}, "(0, 0, ζ)": {"ζ = 0": [-483, -483, 0, 0, 0, 58, 85, 85, 105, 124, 148, 148, 173, 173, 217, 232, 232, 247, 248, 249, 249, 251, 251, 262, 269, 269, 277, 281, 290, 297, 297, 303, 303, 313, 344, 353, 353, 354, 362, 362, 368, 370, 394, 429, 534, 545, 563, 563, 565, 577, 583, 583, 595, 650], "ζ = 1/4*": [-482, -482, 28, 28, 47, 66, 75, 75, 99, 114, 156, 156, 172, 172, 221, 232, 232, 239, 242, 242, 254, 254, 254, 261, 263, 263, 275, 287, 290, 294, 294, 307, 307, 310, 346, 353, 353, 354, 365, 365, 370, 375, 395, 424, 534, 540, 566, 566, 572, 576, 580, 580, 605, 645], "ζ = 1/2": [-481, -481, 52, 52, 57, 57, 83, 83, 87, 87, 164, 164, 170, 170, 229, 229, 232, 232, 237, 237, 256, 256, 258, 258, 258, 258, 280, 280, 293, 293, 302, 302, 309, 309, 351, 351, 352, 352, 368, 368, 374, 374, 409, 409, 536, 536, 572, 572, 575, 575, 575, 575, 628, 628]}}, "density_of_states": {"bin_width_cm-1": 40, "percent_of_modes": [0, 2, 10, 6, 5, 10, 13, 14, 5, 9, 4, 0, 0, 7, 7, 4, 1], "percent_imaginary": 3.7}, "mean_frequency_cm-1": null, "zero_point_energy_meV_per_atom": null, "vibrational_entropy_J_per_K_mol_atoms": null, "isochoric_heat_capacity_J_per_K_mol_atoms": null}, "ground_state": {"method": "r²SCAN", "program": "our DFT code", "energy_above_hull_meV_per_atom": 0, "magnetic_order": "ferromagnetic", "kind_of_order_is_decided_in_this_method": false}, "notes_on_the_results": {"notes": ["With so small a gap the electrons are smeared by 0.15 eV, as a metal's are, which can put some of them across it.", "The band gap in r²SCAN is too small for Born charges, so the LO–TO splitting is left out near Γ, and the top of each band of modes may be too low. So may the highest frequency, and any gap between the bands may be too wide or not be real.", "There are imaginary modes at 8 of the 8 wavevectors that were calculated. The lowest calculated mode is 483i cm⁻¹ at Γ. It has 83% of its kinetic energy on F and 17% on Li. So the crystal, as calculated, would distort at 0 K.", "The sums over the modes don't count as values, since they need every mode to be real. With every imaginary mode, which is 3.7% of all, taken as a real one of the same size, the sums over the zone give a mean frequency of 313 cm⁻¹, a zero-point energy of 58.2 meV per atom, and at 298 K an entropy of 20.9 and a heat capacity of 20.3 J/(K·mol of atoms). The lowest gap in the spectrum runs from 319 to 326 cm⁻¹.", "In a magnet with a gap, an imaginary mode of over half the spectrum's highest frequency may mean that the electrons' calculated state is itself unstable, or nearly so, to another order of charges or orbitals. Its size may then be far off, and it needn't show that the real crystal distorts.", "The forces are those of its calculated ferromagnetic order at 0 K.", "The remaining notes are on the crystal's structure and ground state.", "The magnetic order is undecided, since the lowest states are too close to rank with confidence.", "The gap depends on the order: in r²SCAN and on the same k-points, another state, with opposed spins and no net moment, has a gap that is 0.16 eV wider.", "Without a U, the gap in r²SCAN of a compound with moments on an open d shell can be several times too narrow.", "The ground state leaves out spin–orbit coupling, which is strong on Rh, and can change or remove the moments, and with them the order and any gap."]}, "run_times": {"this_property": ["Our DFT code, r²SCAN single point, 60 runs (spin-polarised): from 20 s (18 atoms, 512 k-points) to 15 min (72 atoms, 128 k-points) on 16 vCPUs, summing to 5.3 h.", "phonopy, phonon spectrum and thermal properties from given force constants (18 atoms): 3 s on 4 vCPUs (Intel Xeon).", "phonopy, phonon density of states from given force constants (18 atoms): 2 s on 4 vCPUs (Intel Xeon).", "phonopy, phonon dispersion from given force constants (18 atoms): 1 s on 4 vCPUs (Intel Xeon).", "Together these used 85 vCPU-hours."]}}